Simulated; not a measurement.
{"formula": "LuNiP", "space_group": "P6_3/mmc", "property": "orbital make-up of the electronic states", "method": {"name": "r²SCAN, with Löwdin's projections of the states", "program": "our DFT code", "known_error": "In our tests on 61 crystals, our DFT code and VASP agreed within 0.05 eV on a centre and 1 point on a share nine times in ten, but another choice of orbitals often changes a share by 10 to 60% of itself, and typically moves a centre by 0.1 eV, or by 0.3 for an early metal's d and 0.7 for a metal's p."}, "notes": ["Our DFT code projects the states on free atoms' orbitals, made orthogonal by Löwdin's method, and our own script averages over energy, so counts and shares are approximate.", "A shell's centre is the mean energy of the middle 80% of its filled states, over all its element's atoms, and its marks are the means around their 10% and 90% points. Its count includes its share of the bonds, so a formally empty shell has one too.", "Energies are from the Fermi level, and states are counted down to −12 eV, or −17 for Lu 5d and P 3p. A shell may have gaps between its marks, so its centre is a mean and needn't be a level. Weight in a distant band can pull a mark far out, and the centre too.", "Densities of states are of both spins, and are converged to about 5%, except beside narrow peaks and in dips. Those at the Fermi level are averaged over about 0.1 eV, so beside a steep edge they take in its tail.", "The rest of the states lies in shells that aren't named, such as most elements' outer s, or in no orbital, as between the atoms. Most metals' empty p shells aren't projected on, so their neighbours' counts and shares take in part of that weight.", "The d shell of Lu is wide enough to take in part of the neighbours' states, so its weight in the filled states and at the Fermi level can be too high.", "r²SCAN puts Lu's filled 4f levels too high, so their centre is too shallow.", "These states are calculated without spin–orbit coupling, which would split Lu 4f."], "structure": {"cell": {"a": 3.828, "c": 15.004}, "sites": [["Lu", "2a", 0, 0, 0], ["Lu", "2b", 0, 0, 0.25], ["Ni", "4f", "1/3", "2/3", 0.1302], ["P", "4f", "1/3", "2/3", 0.6217]], "relaxed_in": "r²SCAN", "starting_structure": "a calculated one from the Materials Project"}, "values": {"filled_shells": {"Lu 5d": {"electrons_per_atom": 2.3, "centre_eV": null, "lower_mark_eV": null, "upper_mark_eV": -0.5}, "Lu 4f": {"electrons_per_atom": 14.0, "centre_eV": -4.82, "lower_mark_eV": -4.9, "upper_mark_eV": -4.7}, "Ni 3d": {"electrons_per_atom": 8.9, "centre_eV": -2.2, "lower_mark_eV": -4.2, "upper_mark_eV": -1.0}, "P 3p": {"electrons_per_atom": 3.9, "centre_eV": -4.2, "lower_mark_eV": -6.1, "upper_mark_eV": -1.1}}, "states_at_the_fermi_level_per_eV_per_atom": 0.38, "mean_states_per_eV_per_atom_in_ranges_from_the_fermi_level": {"−1.5 to 0 eV": 0.77, "−0.3 to 0 eV": 0.38, "0 to 0.3 eV": 0.41, "0 to 1.5 eV": 0.37}, "shares_at_the_fermi_level_percent": {"Lu 5d": 44, "Ni 3d": 29, "P 3p": 14, "the rest": 12}, "states_at_the_fermi_level_per_eV_per_atom_of_its_element": {"Lu 5d": 0.51, "Lu 4f": 0.002, "Ni 3d": 0.34, "P 3p": 0.16}}, "ground_state": {"method": "r²SCAN", "program": "our DFT code", "energy_above_hull_meV_per_atom": 0, "magnetic_order": "none"}, "notes_on_the_results": {"notes": ["Part of Lu 5d lies far down, among the s bands, which pull its lower mark down to −9.7 eV, and can pull its centre too, which comes out at −3.42 eV, so neither is given as a value.", "Within 1.5 eV of the Fermi level the density of states, per eV and atom and averaged over about 0.1 eV, is highest (1.24) at −1.35 eV. It stays above half of that from −2.83 to −0.63 eV, which reaches beyond those 1.5 eV. Within 1.5 eV of the Fermi level it is lowest (0.22) at +0.55 eV."]}, "run_times": {"this_property": ["Our DFT code, r²SCAN single point with density of states (12 atoms, 363 k-points, 2,000-point k-mesh for the density of states): 28 s on 16 vCPUs (AMD EPYC)."]}}